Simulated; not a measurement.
{"formula": "Ta2Co12P7", "space_group": "P-6", "property": "electric field gradients and quadrupole couplings", "method": {"name": "r²SCAN", "program": "dft", "known_error": "In our tests on 74 crystals, none a known magnet or with a U, 83 quadrupole couplings lay typically 10% from the measured ones, but small ones can be far off, and in four salts with nearly degenerate d orbitals Fe's Mössbauer splittings were mostly 1.6 to 3 times too large."}, "notes": ["The gradients are for atoms at rest. Vzz is the tensor's principal value of largest size. A coupling is the size of eQVzz/h, for the isotope's tabulated quadrupole moment Q (Stone, IAEA, INDC(NDS)-0833, 2021). A site's number counts its element's sites in the structure's order.", "Spin–orbit coupling is left out, which can move the gradients at and beside Ta. In our tests it moved some heavy elements' by next to nothing, and Bi's in Bi₂Se₃ by over half.", "The gradients are those of the magnetic state, whose order, uneven filling of the orbitals or slight distortion can give a site a gradient or an asymmetry that the structure's symmetry forbids. Where it makes a site's atoms differ, the largest is given. An NQR line leaves out the hyperfine field of that order, which would split it.", "The remaining notes are on the crystal's structure and ground state.", "r²SCAN can give a metal moments that are too large, or that the real one lacks, and can choose the wrong order."], "caution": "Some of these results are doubtful; see the notes after them.", "structure": {"cell": {"a": 8.802, "c": 3.486}, "sites": [["Ta", "1a", 0, 0, 0], ["Ta", "1d", "1/3", "2/3", 0.5], ["Co", "3j", 0.1041, 0.4, 0], ["Co", "3j", 0.3892, 0.2125, 0], ["Co", "3k", 0.0535, 0.7739, 0.5], ["Co", "3k", 0.5347, 0.1005, 0.5], ["P", "1e", "2/3", "1/3", 0], ["P", "3j", 0.0804, 0.6287, 0], ["P", "3k", 0.2556, 0.0434, 0.5]], "relaxed_in": "r²SCAN", "starting_structure": "a guess, made by putting other elements into another crystal's structure, and relaxing or resizing it with learned potentials"}, "values": {"sites": {"Ta1": {"Vzz_1e21_V_per_m2": 2.51, "asymmetry": 0.0, "isotope": "181Ta", "quadrupole_coupling_size_MHz": 193, "highest_NQR_line_MHz": 41.3}, "Ta2": {"Vzz_1e21_V_per_m2": -0.15, "asymmetry": 0.0, "isotope": "181Ta", "quadrupole_coupling_size_MHz": 11.7, "highest_NQR_line_MHz": 2.5}, "Co1": {"Vzz_1e21_V_per_m2": 1.38, "asymmetry": 0.65, "Vzz_axis": "at right angles to c", "isotope": "59Co", "quadrupole_coupling_size_MHz": 14.0, "highest_NQR_line_MHz": 2.88}, "Co2": {"Vzz_1e21_V_per_m2": -2.49, "asymmetry": 0.25, "Vzz_axis": "at right angles to c (towards a neighbouring P)", "isotope": "59Co", "quadrupole_coupling_size_MHz": 25.3, "highest_NQR_line_MHz": 5.38}, "Co3": {"Vzz_1e21_V_per_m2": 1.74, "asymmetry": 0.56, "Vzz_axis": "at right angles to c", "isotope": "59Co", "quadrupole_coupling_size_MHz": 17.6, "highest_NQR_line_MHz": 3.66}, "Co4": {"Vzz_1e21_V_per_m2": -2.06, "asymmetry": 0.65, "Vzz_axis": "at right angles to c", "isotope": "59Co", "quadrupole_coupling_size_MHz": 20.9, "highest_NQR_line_MHz": 4.27}, "P1": {"Vzz_1e21_V_per_m2": 5.3, "asymmetry": 0.0}, "P2": {"Vzz_1e21_V_per_m2": -2.07, "asymmetry": 0.17}, "P3": {"Vzz_1e21_V_per_m2": 1.74, "asymmetry": 0.92}}}, "ground_state": {"method": "r²SCAN", "program": "dft", "energy_above_hull_meV_per_atom": 0, "magnetic_order": "ferromagnetic"}, "notes_on_the_results": {"notes": ["By Löwdin's projections, Co2's d orbitals hold 8.04 electrons, and dxy + dx²−y² − (dxz + dyz)/2 − dz² is −0.06, with z along the axis of Vzz; Co3's d orbitals hold 8.01 electrons, and dxy + dx²−y² − (dxz + dyz)/2 − dz² is +0.03, with z along the axis of Vzz; Co4's d orbitals hold 7.92 electrons, and dxy + dx²−y² − (dxz + dyz)/2 − dz² is −0.09, with z along the axis of Vzz. These counts move charge from anions to cations, so they compare only between sites with like neighbours, and to about 0.03 electron. A positive imbalance makes Vzz more positive, but uneven p orbitals, which aren't counted, often outweigh it.", "At Ta1, Ta2, P1, P2 and P3, a coarser mesh of k-points may change the gradient by up to a quarter, or by 0.04 × 10²¹ V/m² where it is small.", "Where the asymmetry is near 1, Vzz's sign and axis say little."]}, "run_times": {"this_property": ["r²SCAN single point with electric field gradients, 2 runs (21 atoms, spin-polarised): 1.9 min (504 k-points) and 3.0 min (1,152 k-points) on 16 vCPUs.", "r²SCAN single point (21 atoms, 504 k-points, spin-polarised): 1.9 min on 16 vCPUs (AMD EPYC).", "Together these used 1.8 vCPU-hours."]}}